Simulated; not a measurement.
{"formula": "Na2InPaTe4", "space_group": "P2/m", "property": "electric field gradients and quadrupole couplings", "method": {"name": "r²SCAN+rVV10", "program": "dft", "known_error": "In our tests on 74 crystals, none a known magnet or with a U, 83 quadrupole couplings lay typically 10% from the measured ones, but small ones can be far off, and in four salts with nearly degenerate d orbitals Fe's Mössbauer splittings were mostly 1.6 to 3 times too large."}, "notes": ["The gradients are for atoms at rest. Vzz is the tensor's principal value of largest size. A coupling is the size of eQVzz/h, for the isotope's tabulated quadrupole moment Q (Stone, IAEA, INDC(NDS)-0833, 2021). A site's number counts its element's sites in the structure's order.", "Spin–orbit coupling is left out, which can move the gradients at and beside In, Pa and Te. In our tests it moved some heavy elements' by next to nothing, and Bi's in Bi₂Se₃ by over half.", "The gradients are those of the magnetic state, whose order, uneven filling of the orbitals or slight distortion can give a site a gradient or an asymmetry that the structure's symmetry forbids. Where it makes a site's atoms differ, the largest is given. An NQR line leaves out the hyperfine field of that order, which would split it.", "The remaining notes are on the crystal's structure and ground state.", "Few compounds of Pa have been made, so a missing competing phase is likelier than usual.", "A partly filled 5f shell has several states in r²SCAN, and a calculation can end in one that is up to 0.1 eV per atom above the lowest, with another gap and another ranking of the magnetic orders. In our tests, r²SCAN's volumes for metals with moments on uranium, plutonium or americium ran from 6% too small to 15% too large.", "The ground state's moments on protactinium are the spins alone, without the orbital moments that spin–orbit coupling brings. The real moments on protactinium, and their order, may be quite different, and in many such metals they vanish.", "DFT can miss strong correlation in the 5f bands of protactinium, so the real states at the Fermi level may be quite different.", "r²SCAN+rVV10 can give a metal moments that are too large, or that the real one lacks, and can choose the wrong order."], "caution": "The crystal's structure or ground state is in some doubt; see the notes after the results.", "structure": {"cell": {"a": 7.7, "b": 4.367, "c": 7.921, "beta": 108.48}, "sites": [["Na", "1a", 0, 0, 0], ["Na", "1f", 0, 0.5, 0.5], ["In", "1e", 0.5, 0.5, 0], ["Pa", "1g", 0.5, 0, 0.5], ["Te", "2m", 0.2682, 0, 0.7475], ["Te", "2n", 0.2625, 0.5, 0.258]], "relaxed_in": "r²SCAN+rVV10", "starting_structure": "a calculated one from the Alexandria database"}, "values": {"sites": {"Na1": {"Vzz_1e21_V_per_m2": -0.09, "asymmetry": 0.45, "isotope": "23Na", "quadrupole_coupling_size_MHz": 0.239, "highest_NQR_line_MHz": 0.123}, "Na2": {"Vzz_1e21_V_per_m2": -0.19, "asymmetry": 0.2, "isotope": "23Na", "quadrupole_coupling_size_MHz": 0.472, "highest_NQR_line_MHz": 0.237}, "In": {"Vzz_1e21_V_per_m2": 2.68, "asymmetry": 0.09, "Vzz_axis": "towards a neighbouring Te", "isotope": "115In", "quadrupole_coupling_size_MHz": 50.1, "highest_NQR_line_MHz": 8.34}, "Pa": {"Vzz_1e21_V_per_m2": null}, "Te1": {"Vzz_1e21_V_per_m2": -16.2, "asymmetry": 0.38}, "Te2": {"Vzz_1e21_V_per_m2": 10.6, "asymmetry": 0.25}}}, "ground_state": {"method": "r²SCAN+rVV10", "program": "dft", "energy_above_hull_meV_per_atom": 64, "magnetic_order": "antiferromagnetic", "kind_of_order_is_decided_in_this_method": false}, "notes_on_the_results": {"notes": ["In 10²¹ V/m², Vzz comes out as +10.1 (asymmetry 0.32) at Pa. That isn't given as a value, since the f shell may be partly filled, and this calculation can't be relied on for which of its orbitals are filled.", "By Löwdin's projections, In's p orbital along the axis of Vzz holds 0.49 electrons, and the two across it 0.51 each on average. These counts move charge from anions to cations, so they compare only between sites with like neighbours, and to about 0.03 electron. In our tests an imbalance of under 0.2 electron followed the gradient poorly.", "At Na1, Na2, Te1 and Te2, a coarser mesh of k-points may change the gradient by up to a quarter, or by 0.04 × 10²¹ V/m² where it is small.", "The remaining notes are on the crystal's structure and ground state.", "The magnetic order is undecided, since the lowest states are too close to rank with confidence."]}, "run_times": {"this_property": ["r²SCAN+rVV10 single point with electric field gradients, 2 runs (16 atoms, spin-polarised): 2.1 min (210 k-points) and 4.7 min (384 k-points) on 16 vCPUs (Intel Xeon).", "r²SCAN+rVV10 single point (16 atoms, 196 k-points, spin-polarised): 4.6 min on 16 vCPUs (Intel Xeon).", "Together these used 3.0 vCPU-hours."]}}